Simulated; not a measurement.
{"formula": "K4Cu3Br10", "space_group": "I4/mmm", "property": "plasma frequency and Fermi velocity", "method": {"name": "r²SCAN+U+rVV10 (U = 3 eV on Cu)", "program": "The DFT code and BoltzTraP2 26.3.1", "known_error": "In our tests on 28 metals, its plasma frequencies missed the measured ones by 13% in the median and were mostly too high, most of all in the magnets Fe and FeSn, at 1.7 and 2.6 times the measured."}, "notes": ["BoltzTraP2 interpolated the bands from 335 irreducible k-points. The sums over the Fermi surface are at 300 K, without spin–orbit coupling. The plasma frequency is Drude's, unscreened. All electrons are taken to have one mean free path λ, which isn't calculated. Correlations that make electrons heavier are left out.", "These figures depend on the U, and this method can leave a real Mott insulator metallic.", "These are the figures of the magnetic order that is given, and can change much with that order.", "The remaining notes are on the crystal's structure and ground state.", "r²SCAN+U+rVV10 can choose the wrong magnetic order, or give one to a crystal that really has none."], "caution": "The crystal's structure or ground state is in some doubt; see the notes after the results.", "values": {"plasma_frequency_eV": 2.2, "rms_fermi_velocity_1e5_m_per_s": 4.36, "resistivity_times_mean_free_path_1e-16_ohm_m2": 48.6, "lowest_plasma_frequency_eV": 0.41, "highest_plasma_frequency_eV": 2.68, "resistivity_times_mean_free_path_along_best_axis_1e-16_ohm_m2": 33.1, "resistivity_times_mean_free_path_along_worst_axis_1e-16_ohm_m2": 771, "spin_polarisation_of_current_percent": -3}, "structure": {"cell": {"a": 5.051, "c": 36.461}, "sites": [["K", "4e", 0, 0, 0.3004], ["K", "4e", 0, 0, 0.4315], ["Cu", "2a", 0, 0, 0], ["Cu", "4e", 0, 0, 0.1417], ["Br", "4c", 0, 0.5, 0], ["Br", "4e", 0, 0, 0.0692], ["Br", "4e", 0, 0, 0.2115], ["Br", "8g", 0, 0.5, 0.1374]], "relaxed_in": "r²SCAN+U+rVV10 (U = 3 eV on Cu)", "starting_structure": "a calculated one from the Alexandria database"}, "ground_state": {"method": "r²SCAN+U+rVV10", "program": "dft", "energy_above_hull_meV_per_atom": 40, "magnetic_order": "ferromagnetic", "kind_of_order_is_decided_in_this_method": false}, "notes_on_the_results": {"notes": ["The plasma frequency is 2.68 eV in the ab plane and 0.41 along c, with a root mean square of 2.20.", "The resistivity times λ is 33.1 × 10⁻¹⁶ Ω m² in the ab plane and 771 along c, with a harmonic mean of 48.6.", "The mean plasma frequency is 1.53 eV for the majority spin and 1.58 eV for the minority spin, which add in squares. In these sums the two spins have 0.12 and 0.15 states per eV and atom, with root-mean-square velocities of 4.56 and 4.20 × 10⁵ m/s. With one relaxation time, the current's spin polarisation is 3%, in favour of the minority spin.", "The remaining notes are on the crystal's structure and ground state.", "The magnetic order is undecided, since the lowest states are too close to rank with confidence.", "The crystal comes out as a metal with its U, which suits insulators: a U favours moments, and an order of charges or orbitals that would open a gap can be missed."]}, "run_times": {"this_property": ["r²SCAN+U+rVV10 single point with band energies, 7 runs (17 atoms, 200 k-points, spin-polarised): from 26 s (bands at 30 k-points) to 4.0 min (bands at 320 k-points) on 16 vCPUs, summing to 8.4 min.", "BoltzTraP2, band interpolation and Boltzmann transport, 4 runs (17 atoms, 20 bands): from 3 s (30 irreducible k-points) to 5 s (335 irreducible k-points) on 4 vCPUs (Intel Xeon), summing to 16 s.", "Together these used 2.3 vCPU-hours."]}}